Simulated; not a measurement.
{"formula": "La3InAl2", "space_group": "P-3m1", "property": "Bader charges", "method": {"name": "r²SCAN, with Bader's analysis of the density", "program": "our DFT code", "known_error": "In our tests on over 100 crystals, our DFT code's and VASP's mean charges of an element differed by 0.01 e in the median, and by about 0.3 e at most, in perchlorates, where our DFT code's match a calculation with all the electrons."}, "notes": ["Sites are numbered by element in the order of the structure's list, and are given only where an element's atoms differ by 0.05 e or more.", "A Bader charge is not an oxidation state: in a salt it's usually smaller, and in an alloy it also counts how the atoms share the space.", "Our own script averages the atoms' charges, and gives any maximum of the density on a bond between two like atoms of a non-metal or metalloid to those atoms.", "Electrons between the atoms, as in an electride, count as an atom's unless the density has a maximum there."], "values": {"mean_charges_e": {"La": 1.13, "In": -1.13, "Al": -1.13}, "charges_of_unlike_sites_e": {"Al1": -1.17, "Al2": -1.12, "Al3": -1.12}, "mean_basin_volumes_Å3": {"La": 25.8, "In": 33.4, "Al": 31.2}}, "structure": {"cell": {"a": 5.466, "c": 13.395}, "sites": [["La", "2c", 0, 0, 0.2442], ["La", "2d", "1/3", "2/3", 0.0782], ["La", "2d", "1/3", "2/3", 0.5835], ["In", "2d", "1/3", "2/3", 0.3315], ["Al", "1a", 0, 0, 0], ["Al", "1b", 0, 0, 0.5], ["Al", "2d", "1/3", "2/3", 0.8322]], "relaxed_in": "r²SCAN", "starting_structure": "a calculated one from the Alexandria database"}, "ground_state": {"method": "r²SCAN", "program": "our DFT code", "energy_above_hull_meV_per_atom": 72, "magnetic_order": "none"}, "run_times": {"this_property": ["Our DFT code, r²SCAN single point with Bader charges (12 atoms, 243 k-points): 22 s on 4 vCPUs (AMD EPYC)."]}}